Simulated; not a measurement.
{"formula": "Ba2MnZrTe5", "space_group": "Cmc2_1", "property": "Bader charges", "method": {"name": "r²SCAN+rVV10, with Bader's analysis of the density", "program": "our DFT code", "known_error": "In our tests on over 100 crystals, our DFT code's and VASP's mean charges of an element differed by 0.01 e in the median, and by about 0.3 e at most, in perchlorates, where our DFT code's match a calculation with all the electrons."}, "notes": ["Sites are numbered by element in the order of the structure's list, and are given only where an element's atoms differ by 0.05 e or more.", "A Bader charge is not an oxidation state: in a salt it's usually smaller, and in an alloy it also counts how the atoms share the space.", "Our own script averages the atoms' charges, and gives any maximum of the density on a bond between two like atoms of a non-metal or metalloid to those atoms.", "The values leave out spin–orbit coupling.", "The remaining notes are on the crystal's structure and ground state.", "The ground state's band edges weren't searched for again with spin–orbit coupling, so its gap with that may be too wide. The ground state's two gaps alone don't show whether spin–orbit coupling has inverted the bands.", "Without a U, the gap in r²SCAN+rVV10 of a compound with moments on an open d shell can be several times too narrow.", "With spin–orbit coupling a gap in r²SCAN+rVV10 is usually too narrow, unless the bands are inverted, so it needn't be nearer the real one than the gap without.", "r²SCAN+rVV10 can choose the wrong magnetic order, or give one to a crystal that really has none."], "caution": "The crystal's structure or ground state is in some doubt; see the notes after the results.", "structure": {"cell": {"a": 4.458, "b": 19.893, "c": 13.896}, "sites": [["Ba", "4a", 0, 0.1243, 0], ["Ba", "4a", 0, 0.1151, 0.3728], ["Mn", "4a", 0, 0.4334, 0.1228], ["Zr", "4a", 0, 0.2033, 0.704], ["Te", "4a", 0, 0.057, 0.7318], ["Te", "4a", 0, 0.3024, 0.0565], ["Te", "4a", 0, 0.2897, 0.3422], ["Te", "4a", 0, 0.3475, 0.6891], ["Te", "4a", 0, 0.4998, 0.9579]], "relaxed_in": "r²SCAN+rVV10", "starting_structure": "a calculated one from the Alexandria database"}, "values": {"mean_charges_e": {"Ba": 1.4, "Mn": 0.91, "Zr": 1.83, "Te": -1.11}, "charges_of_unlike_sites_e": {"Te1": -0.99, "Te2": -1.12, "Te3": -1.1, "Te4": -1.17, "Te5": -1.16}, "mean_basin_volumes_Å3": {"Ba": 28.2, "Mn": 16.2, "Zr": 15.8, "Te": 43.9}}, "ground_state": {"method": "r²SCAN+rVV10", "program": "our DFT code", "energy_above_hull_meV_per_atom": 32, "magnetic_order": "antiferromagnetic"}, "notes_on_the_results": {"notes": ["The remaining notes are on the crystal's structure and ground state.", "The crystal's relaxation moved far from the starting structure."]}, "run_times": {"this_property": ["Our DFT code, r²SCAN+rVV10 single point with Bader charges (36 atoms, 80 k-points, spin-polarised): 13 min on 16 vCPUs (AMD EPYC)."]}}